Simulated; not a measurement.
{"formula": "ScTi2Ga2", "space_group": "P4/mbm", "property": "a calculation that gave no result", "of": {"calculation": "magnetocrystalline anisotropy", "settings": {"functional": "r2SCAN", "self-consistent": false}}, "method": {"name": "magnetocrystalline anisotropy, for the crystal as relaxed in r²SCAN", "program": "dft"}, "notes": ["The remaining notes are on the crystal's structure and ground state.", "r²SCAN can give a metal moments that are too large, or that the real one lacks, and can choose the wrong order."], "structure": {"cell": {"a": 7.236, "c": 3.391}, "sites": [["Sc", "2a", 0, 0, 0], ["Ti", "4h", 0.1738, 0.6738, 0.5], ["Ga", "4g", 0.3744, 0.8744, 0]], "relaxed_in": "r²SCAN", "starting_structure": "a calculated one from the Alexandria database"}, "ground_state": {"method": "r²SCAN", "program": "dft", "energy_above_hull_meV_per_atom": 94, "magnetic_order": "antiferromagnetic"}, "notes_on_the_results": {"notes": ["The anisotropy is not settled, since the spins' response to spin–orbit coupling could not be solved."]}, "run_times": {"this_calculation": ["r²SCAN single point with force-theorem magnetic anisotropy, stopped by an error (20 atoms, 108 k-points, spin-polarised): 38 s on 16 vCPUs (AMD EPYC)."]}}